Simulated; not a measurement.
{"formula": "Au3Zn", "space_group": "Cmce", "property": "electric field gradients and quadrupole couplings", "method": {"name": "r²SCAN", "program": "dft", "known_error": "These runs use's own PAW data, which differ from the ground state's."}, "notes": ["The gradients are for atoms at rest. Vzz is the tensor's principal value of largest size. A coupling is the size of eQVzz/h, for the isotope's tabulated quadrupole moment Q (Stone, IAEA, INDC(NDS)-0833, 2021). A site's number counts its element's sites in the structure's order.", "Spin–orbit coupling is left out, which can move the gradients at and beside Au. In our tests it moved some heavy elements' by next to nothing, and Bi's in Bi₂Se₃ by over half."], "caution": "Some of these results are doubtful; see the notes after them.", "values": {"sites": {"Au1": {"Vzz_1e21_V_per_m2": -9.22, "asymmetry": 0.09, "Vzz_axis": "along a", "isotope": "197Au", "quadrupole_coupling_size_MHz": 122, "highest_NQR_line_MHz": 61.1}, "Au2": {"Vzz_1e21_V_per_m2": 4.23, "asymmetry": 0.15, "Vzz_axis": "at 44° to its shortest bond (to Zn)", "isotope": "197Au", "quadrupole_coupling_size_MHz": 56.0, "highest_NQR_line_MHz": 28.1}, "Au3": {"Vzz_1e21_V_per_m2": 7.49, "asymmetry": 0.72, "Vzz_axis": "along a", "isotope": "197Au", "quadrupole_coupling_size_MHz": 99.1, "highest_NQR_line_MHz": 53.6}, "Zn": {"Vzz_1e21_V_per_m2": 1.83, "asymmetry": 0.55, "isotope": "67Zn", "quadrupole_coupling_size_MHz": 5.4, "highest_NQR_line_MHz": 1.54}}}, "structure": {"cell": {"a": 16.634, "b": 5.657, "c": 5.652}, "sites": [["Au", "8d", 0.1189, 0, 0], ["Au", "8e", 0.25, 0.2514, 0.25], ["Au", "8f", 0, 0.1794, 0.3204], ["Zn", "8d", 0.3632, 0, 0]], "relaxed_in": "r²SCAN", "starting_structure": "a measured one from the Crystallography Open Database"}, "ground_state": {"method": "r²SCAN", "program": "dft", "energy_above_hull_meV_per_atom": 0, "magnetic_order": "none"}, "notes_on_the_results": {"notes": ["At Au2, a coarser mesh of k-points changes the gradient by 14%.", "At Au3, a coarser mesh of k-points changes the gradient by 5%.", "By Löwdin's projections in the DFT code, Au1's d orbitals hold 9.78 electrons, and dxy + dx²−y² − (dxz + dyz)/2 − dz² is +0.01, with z along the axis of Vzz; Au2's d orbitals hold 9.77 electrons, and dxy + dx²−y² − (dxz + dyz)/2 − dz² is −0.01, with z along the axis of Vzz; Au3's d orbitals hold 9.76 electrons, and dxy + dx²−y² − (dxz + dyz)/2 − dz² is +0.01, with z along the axis of Vzz. These counts move charge from anions to cations, so they compare only between sites with like neighbours, and to about 0.03 electron. A positive imbalance makes Vzz more positive, but uneven p orbitals, which aren't counted, often outweigh it.", "The gradient at Au1, Au2 and Au3 is less sure than the known error says. Those of linear gold(I) were 11 to 38% too small, and those of square-planar gold(III) up to 1.9 mm/s off, most of all where the measured one is near zero.", "At Zn, a coarser mesh of k-points may change the gradient by up to a quarter, or by 0.04 × 10²¹ V/m² where it is small."]}, "run_times": {"this_property": ["r²SCAN single point with electric field gradients (16 atoms, 756 k-points): 2.7 min on 4 vCPUs (Intel Xeon).", "r²SCAN single point with electric field gradients on a coarser k-mesh as a check (16 atoms, 324 k-points): 80 s on 4 vCPUs (Intel Xeon).", "r²SCAN single point (16 atoms, 324 k-points): 21 s on 16 vCPUs (AMD EPYC).", "Together these used 22 vCPU-minutes."]}}